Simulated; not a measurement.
{"formula": "NiPd2Cu", "space_group": "P4/mmm", "property": "optical response and colour of a metal", "method": {"name": "r²SCAN", "program": "dft", "known_error": "In our tests on 21 metals, its reflectance near 633 nm missed the measured one by 4 percentage points in the median, but by 19 to 28 in copper, TiN and AuAl₂, and in an earlier test by 38 in VN."}, "notes": ["The spectrum is that of independent particles, without local fields or spin–orbit coupling. The free electrons' damping isn't calculated, but taken as 0.1 eV. The transitions between bands are smeared by 0.1 eV, and their lifetimes, which would smooth peaks and dips, are left out.", "A reflectance is a flat surface's at normal incidence, and the colour is that of its mirror reflection in daylight. They and ε are means over polarisations. The film is free-standing and has that mean ε, and the sunlight is AM1.5G. The sphere is far smaller than the wavelength, and a value for a range is a mean over photon energy.", "r²SCAN puts the filled d bands of Cu too high, so any transitions from them begin too low, in a true metal by some tenths of an eV. These are the figures of the magnetic order that is given, and can change much with that order. The plasma energy and colour can be far off if the moments are false.", "The lowest plasmon is taken as the first energy at which ε₁ rises through zero with an ε₂ under 2, or under 5 if that zero is sharp.", "The remaining notes are on the crystal's structure and ground state.", "r²SCAN can give a metal moments that are too large, or that the real one lacks, and can choose the wrong order."], "caution": "The crystal's structure or ground state is in some doubt; see the notes after the results.", "structure": {"cell": {"a": 2.75, "c": 6.934}, "sites": [["Ni", "1a", 0, 0, 0], ["Pd", "2h", 0.5, 0.5, 0.246], ["Cu", "1b", 0, 0, 0.5]], "relaxed_in": "r²SCAN", "starting_structure": "a calculated one from the Alexandria database"}, "values": {"unscreened_plasma_energy_of_free_electrons_eV": 6.01, "least_unscreened_plasma_energy_over_polarisations_eV": 5.84, "polarisation_of_plasmon_and_onset": "none, as they are those of the mean ε", "lowest_plasmon_eV": null, "interband_onset_eV": null, "reflectance_percent": {"450 nm": 60, "550 nm": 66, "633 nm": 68, "650 nm": 68}, "permittivity_at_633_nm": {"ε1": -13, "ε2": 20}, "interband_ε2": {"0.5 eV": 77, "0.75 eV": 50, "1 eV": 38, "1.25 eV": 31, "1.5 eV": 28, "2 eV": 19, "3 eV": 11, "5 eV": 5.0}, "plasmonic_quality_−ε1/ε2_at_633_nm": 0.63, "colour_CIELAB": {"L*": 85, "a*": 0, "b*": 5, "C*": 5}, "sunlight_absorbed_by_an_opaque_piece_percent": 30, "daylight_through_a_10_nm_film_percent": 24, "width_of_hyperbolic_range_eV": 0.0, "absorption_of_a_small_sphere_in_water_um2_per_um3": {"400 to 700 nm": 17, "700 to 1350 nm": 3.8}, "mean_interband_ε2_from_800_to_2500_nm": 42}, "ground_state": {"method": "r²SCAN", "program": "dft", "energy_above_hull_meV_per_atom": 31, "magnetic_order": "ferromagnetic", "kind_of_order_is_decided_in_this_method": false}, "notes_on_the_results": {"notes": ["The free electrons' plasma energy is 6.01 eV (6.1 across c and 5.8 along c). The mean ε₁ first rises through zero at 7.77 eV, but with an ε₂ of 2.3 that is too damped to count as a plasmon. With such a loss a zero counts only if its width is under a fifth of its energy, and this one's width is 5.80 eV. The mean ε has no plasmon up to 24 eV.", "The mean ε₂ of the transitions between bands is already over 1 at 0.3 eV, the lowest energy that is looked at, so no onset is given.", "The absorption of a small sphere of it in water has no strong, clear peak between 0.5 and 5 eV, but rises to 89 μm² per μm³ by 5 eV. The sphere's plasmon needs ε₁ near −3.5 and a small ε₂.", "From 7.63 eV to 7.88 eV, ε₁ is negative for one polarisation and positive for another. But to count as hyperbolic it has to be larger in size than ε₂ in both, and no such range is 0.05 eV wide. Within that stretch it comes nearest at 7.72 eV, where ε is −0.11 + 2.4i across c and 0.10 + 2.2i along c.", "The remaining notes are on the crystal's structure and ground state.", "The crystal's relaxation moved far from the starting structure.", "The magnetic order is undecided, since the lowest states are too close to rank with confidence."]}, "run_times": {"this_property": ["r²SCAN single point with independent-particle optics (4 atoms, 4,046 k-points, 2,023-point k-mesh for the optics, 72 bands, k·p interpolation between the k-points, spin-polarised): 2.1 min on 4 vCPUs (AMD EPYC)."]}}